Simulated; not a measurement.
{"formula": "LaCr2C2", "space_group": "Fddd", "property": "altermagnetism and spin splitting", "method": {"name": "r²SCAN", "program": "dft", "known_error": "Its classing of a given order agreed with a second analysis for all 137 antiferromagnets in our tests, so it is as sure as the calculated order and structure."}, "notes": ["The remaining notes are on the crystal's structure and ground state.", "r²SCAN puts the magnetic metals Cr, Fe and Co too low in energy beside many of their compounds, so one that has been made can seem unstable, most of all where that element is among its competing phases.", "r²SCAN can give a metal moments that are too large, or that the real one lacks, and can choose the wrong order."], "structure": {"origin_choice": 2, "cell": {"a": 6.459, "b": 8.906, "c": 9.234}, "sites": [["La", "8a", 0.125, 0.125, 0.125], ["Cr", "16g", 0.125, 0.125, 0.4913], ["C", "16f", 0.125, 0.4335, 0.125]], "relaxed_in": "r²SCAN", "starting_structure": "a calculated one from the Alexandria database"}, "values": {"is_altermagnet": false, "largest_spin_moment_within_a_sphere_μB": 1.64, "best_other_order_less_best_altermagnet_meV_per_magnetic_atom": -152}, "ground_state": {"method": "r²SCAN", "program": "dft", "energy_above_hull_meV_per_atom": 94, "magnetic_order": "antiferromagnetic"}, "notes_on_the_results": {"notes": ["In the calculated order, spins are opposed in all of the Cr–Cr pairs at 2.47 Å and in all at 2.76 Å. The real crystal's pattern can be another.", "It isn't an altermagnet, since an inversion takes one spin's atoms to the other's, which makes the two spins' bands the same at every k-point. Of the orders that were searched, the best altermagnet lies 152 meV per Cr higher. That compares the best order of each sort on the structure and k-points of the search's rougher runs, and so leaves out what each gains by relaxing."]}}